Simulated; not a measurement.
{"material": "amorphous SiO₂/largely crystalline HfO₂ with an oxide layer of 50% Ge and 50% Lu, at 10.9×10¹⁴ cations/cm²", "family": "thinner and thicker dipole layers between amorphous silica and largely crystalline hafnia", "design": {"dopant": "Ge", "codopant": "Lu", "share": 50, "cations": 12}, "added_cations_1e14_per_cm2": {"Ge": 5.44, "Lu": 5.44}, "method": "Learned potentials made this structure. NEP89 quenched the two films, and PET-MAD relaxed them, and then, with every mass set to 25 u, melted the middle of the stack at 5000 K, held it at 3200 K for 4.5 ps, cooled it to 1400 K in 9 ps and then to 100 K, and relaxed it. r²SCAN at 500 eV (PAW, Γ point, dipole correction) then relaxed it for up to 12 steps, towards 0.12 eV/Å. Atoms tagged 0 stayed where the potentials put them, and those tagged 2 moved as one body. The undoped stacks' and crystalline oxides' values were calculated beforehand in the DFT code, with the same PAW files. A threshold shift is the vacuum step of a blank, which is the same stack with a layer of HfO₂, less this stack's. The blank's layer has as many cations as this one. What HSE06 adds to the blank is taken from a blank with eight. No cell was tested for whether bonds still join the silica to the hafnia.", "check_against_measurements": "At this dose the method failed its check. With La, Al and Y, mean shifts from the blank were 0.37 V off, where predicting no shift gives 0.29, though the three came out in the measured order. From the stack with no layer, which wasn't the check's zero, they were 0.20 V off. The measured values were interpolated or scaled from other doses, and the other elements and quantities are unchecked at this one. No measured shift was compared for Ge. No measured shift was compared for Lu.", "limits": "There is no silicon channel, gate metal or fixed charge, and the layer was put at the interface by hand. The potentials have no explicit long-range electrostatics. PET-MAD's energies favour large dipoles more than r²SCAN's do, so it probably exaggerates differences between layers. The slab's free faces can set its gap. The melt's height is fixed by an assumed volume for each oxide, which the added thickness mostly repeats.", "note": "This is one small glass. Its step scatters from glass to glass by 0.6 to 1.2 V, depending on the layer, so only the mean of many is a prediction. A state's shares are as the DFT code divides it among the atoms, and another division would give other shares.", "zero_of_the_shifts": "The blank only adds HfO₂ to HfO₂, which should shift nothing, yet its vacuum step lies 0.41 ± 0.05 V from that of the stack with no layer, for an unknown cause. So the zero of these shifts is unsure by about that much, and those from the blank were mostly more negative than the measured ones. This layer's mean shift is negative from the blank and positive from the stack with no layer, so the calculation doesn't show which way it moves a threshold.", "threshold_shift_of_all_cells_V": {"mean": -0.181, "standard_error": 0.082, "cells": 127, "mean_from_the_stack_with_no_layer": 0.219}, "r2SCAN": {"vacuum_step_hafnia_less_silica_eV": -2.233, "slab_gap_eV": 3.298, "highest_filled_state_shares": {"O": 0.94, "Si": 0.02, "Hf": 0.0, "Lu": 0.03, "Ge": 0.0}, "lowest_empty_state_shares": {"O": 0.55, "Si": 0.0, "Hf": 0.23, "Lu": 0.03, "Ge": 0.19}, "threshold_shift_V": 0.163, "largest_force_left_eV_per_angstrom": 0.377, "dopants": {"Ge": {"effective_coordination_number": 4.22, "oxygen_bond_angstrom": 1.778, "share_of_its_oxygens_on_Si": 0.05, "share_of_its_oxygens_on_Hf": 0.62}, "Lu": {"effective_coordination_number": 4.65, "oxygen_bond_angstrom": 2.157, "share_of_its_oxygens_on_Si": 0.31, "share_of_its_oxygens_on_Hf": 0.46}}, "Si_O_Si_bridges": 43, "oxygens_on_one_Si": 10, "O_O_bonds": 0}, "structure_from_the_learned_potentials": {"cell_angstrom": [10.5, 10.5, 31.0], "elements": "O O O Si O O Si Si O O O O O O Si O O Si Si O O O Si O O Si Si Si Si O O O Si Si O O O O O O O O O Si O Si O O O O O O Si Si Si O Si O Si O Si O O Si O Si Si O O O O O O O Hf Hf O O O Hf O O O Hf O Hf Hf O O O O Hf O Hf O O Hf O Hf O Hf O O Hf O Hf O O O O O O Hf O O O O Hf Hf Hf O O O O O Hf O Hf O O O Hf Hf Hf O O Hf O Hf O O O O O O Lu O O O O Ge Ge O O Ge Ge O Ge O O Lu Lu O O O Ge Lu O O O O O Lu Lu O O O", "tags": "010101000100110001111001111100000010100001110011001100111000000011110011212111122111122221111111211112222122122221112211222111121211211221221121111111111111111111111111111111111", "positions_angstrom": [[1.491, 1.993, 9.116], [2.115, 3.951, 16.262], [9.067, 2.102, 5.61], [5.09, 9.354, 11.976], [9.126, 8.83, 7.768], [2.804, 6.854, 14.243], [10.117, 4.784, 8.492], [3.852, 3.66, 6.779], [1.049, 8.034, 7.834], [4.757, 8.648, 10.561], [8.272, 7.332, 5.767], [5.706, 0.946, 8.337], [6.853, 1.893, 10.381], [0.365, 10.148, 9.208], [5.2, 6.271, 7.394], [8.322, 10.027, 5.572], [3.523, 3.583, 8.339], [0.478, 1.036, 9.994], [5.766, 4.152, 13.839], [2.11, 4.509, 10.173], [7.785, 7.313, 10.638], [2.605, 4.09, 5.867], [10.39, 8.672, 8.77], [1.222, 0.864, 11.5], [4.4, 5.877, 17.307], [6.321, 1.621, 11.953], [7.776, 8.852, 11.025], [0.834, 4.614, 11.127], [1.323, 4.971, 6.241], [8.034, 4.657, 5.964], [4.728, 7.453, 6.388], [4.507, 6.543, 8.841], [7.152, 0.854, 9.088], [3.943, 8.838, 6.684], [2.505, 7.39, 10.262], [4.949, 4.838, 6.689], [10.044, 4.649, 10.101], [9.481, 3.463, 7.788], [6.614, 1.457, 5.891], [8.233, 0.871, 7.869], [0.058, 4.29, 5.502], [7.385, 9.909, 9.853], [9.448, 3.631, 20.192], [3.832, 7.867, 9.496], [1.112, 4.947, 7.869], [1.286, 8.006, 6.222], [9.591, 1.701, 10.356], [3.287, 2.415, 10.888], [4.82, 10.1, 6.257], [6.773, 6.34, 7.655], [0.801, 6.034, 11.873], [10.448, 7.807, 10.147], [9.26, 3.594, 6.17], [5.319, 1.043, 6.747], [2.631, 3.094, 9.555], [2.782, 1.859, 13.487], [2.202, 2.064, 12.056], [9.29, 6.03, 7.852], [9.034, 8.709, 6.143], [0.013, 8.662, 5.494], [8.076, 6.075, 6.771], [2.578, 8.879, 5.833], [1.52, 6.485, 5.744], [8.101, 0.973, 6.246], [6.622, 8.869, 12.339], [2.618, 8.327, 13.607], [1.176, 7.466, 11.164], [1.504, 8.408, 12.423], [3.565, 8.89, 8.262], [4.25, 2.17, 6.351], [5.159, 0.461, 11.888], [7.593, 1.134, 12.822], [6.912, 5.385, 24.8], [7.225, 2.968, 18.842], [4.2, 5.622, 24.9], [1.937, 8.33, 20.94], [6.079, 5.49, 13.029], [6.932, 9.137, 15.358], [0.067, 5.885, 19.291], [4.316, 1.72, 24.939], [8.224, 0.271, 24.942], [7.851, 5.619, 19.324], [0.258, 8.83, 19.603], [4.561, 10.139, 20.962], [3.193, 1.044, 21.6], [6.981, 7.313, 24.114], [1.417, 3.578, 23.331], [5.278, 7.335, 25.333], [10.497, 3.503, 24.919], [0.825, 10.047, 21.574], [9.563, 4.233, 17.27], [0.183, 0.376, 18.689], [0.109, 7.39, 21.68], [8.348, 9.014, 13.871], [8.402, 1.28, 22.564], [4.922, 2.617, 17.105], [9.574, 9.093, 24.735], [2.652, 6.735, 22.074], [3.619, 5.366, 20.91], [8.234, 7.66, 20.574], [9.484, 9.281, 21.215], [8.04, 8.071, 25.506], [8.327, 6.195, 22.969], [9.19, 5.122, 24.494], [5.707, 1.969, 23.506], [3.009, 2.412, 20.21], [2.73, 2.129, 23.858], [4.91, 5.41, 23.085], [1.404, 1.851, 19.102], [2.345, 5.035, 24.337], [2.994, 0.012, 25.099], [8.499, 9.026, 23.025], [6.402, 3.891, 23.352], [3.483, 8.408, 16.896], [3.302, 9.272, 22.553], [2.309, 3.907, 21.525], [10.273, 6.782, 24.98], [4.189, 8.949, 24.569], [3.176, 5.662, 15.754], [4.206, 7.662, 18.537], [4.647, 3.67, 25.414], [5.508, 0.03, 25.06], [8.035, 3.31, 24.398], [7.297, 3.694, 21.663], [6.391, 7.662, 17.901], [9.421, 5.817, 21.07], [2.748, 6.794, 19.634], [9.401, 1.814, 24.276], [2.862, 4.266, 19.004], [0.222, 0.365, 24.887], [5.576, 8.527, 20.082], [7.776, 1.984, 20.757], [6.844, 0.13, 23.434], [1.153, 4.604, 18.0], [2.062, 9.34, 14.716], [2.893, 7.363, 24.795], [1.703, 0.233, 23.366], [6.899, 3.892, 15.002], [1.309, 6.84, 23.588], [5.814, 8.784, 23.166], [0.417, 1.871, 22.847], [0.006, 5.06, 22.776], [0.851, 8.809, 23.702], [6.367, 0.549, 21.312], [6.495, 10.497, 17.815], [7.916, 5.99, 12.269], [5.35, 6.086, 19.828], [8.821, 8.714, 17.55], [8.648, 7.08, 13.941], [4.705, 3.6, 20.485], [6.797, 7.21, 19.633], [8.586, 4.092, 18.726], [1.15, 9.508, 17.44], [4.436, 1.056, 19.307], [7.215, 9.054, 17.037], [2.494, 9.812, 16.319], [9.004, 9.329, 11.971], [5.064, 0.97, 17.659], [9.651, 1.144, 17.227], [3.199, 9.263, 19.69], [8.888, 4.197, 14.937], [9.401, 2.102, 12.412], [5.677, 2.9, 12.753], [4.052, 8.863, 13.084], [8.897, 4.149, 12.826], [10.344, 0.982, 15.612], [0.07, 7.661, 17.862], [4.306, 4.255, 14.688], [3.941, 0.409, 16.4], [1.439, 6.244, 16.944], [9.747, 10.077, 14.79], [9.084, 0.434, 20.035], [5.309, 4.208, 18.498], [3.279, 2.358, 15.404], [9.913, 2.363, 14.634], [1.581, 1.03, 15.989], [0.998, 3.312, 12.114]]}, "structure_after_r2SCAN": {"cell_angstrom": [10.5, 10.5, 31.0], "elements": "O O O Si O O Si Si O O O O O O Si O O Si Si O O O Si O O Si Si Si Si O O O Si Si O O O O O O O O O Si O Si O O O O O O Si Si Si O Si O Si O Si O O Si O Si Si O O O O O O O Hf Hf O O O Hf O O O Hf O Hf Hf O O O O Hf O Hf O O Hf O Hf O Hf O O Hf O Hf O O O O O O Hf O O O O Hf Hf Hf O O O O O Hf O Hf O O O Hf Hf Hf O O Hf O Hf O O O O O O Lu O O O O Ge Ge O O Ge Ge O Ge O O Lu Lu O O O Ge Lu O O O O O Lu Lu O O O", "tags": "010101000100110001111001111100000010100001110011001100111000000011110011212111122111122221111111211112222122122221112211222111121211211221221121111111111111111111111111111111111", "positions_angstrom": [[1.491, 1.993, 9.116], [1.953, 4.006, 16.106], [9.067, 2.102, 5.61], [5.041, 9.351, 11.947], [9.126, 8.83, 7.768], [2.665, 6.909, 14.096], [10.117, 4.784, 8.492], [3.852, 3.66, 6.779], [1.049, 8.034, 7.834], [4.696, 8.63, 10.558], [8.272, 7.332, 5.767], [5.706, 0.946, 8.337], [6.846, 1.902, 10.377], [0.398, 10.128, 9.212], [5.2, 6.271, 7.394], [8.322, 10.027, 5.572], [3.523, 3.583, 8.339], [0.476, 1.028, 9.971], [5.628, 4.203, 13.723], [2.106, 4.509, 10.167], [7.685, 7.312, 10.482], [2.605, 4.09, 5.867], [10.39, 8.672, 8.77], [1.2, 0.864, 11.471], [4.153, 5.89, 17.19], [6.269, 1.612, 11.927], [7.714, 8.821, 10.943], [0.833, 4.62, 11.117], [1.323, 4.971, 6.241], [8.034, 4.657, 5.964], [4.728, 7.453, 6.388], [4.507, 6.543, 8.841], [7.152, 0.854, 9.088], [3.943, 8.838, 6.684], [2.464, 7.34, 10.202], [4.949, 4.838, 6.689], [10.043, 4.651, 10.1], [9.481, 3.463, 7.788], [6.614, 1.457, 5.891], [8.233, 0.871, 7.869], [0.058, 4.29, 5.502], [7.341, 9.911, 9.823], [9.283, 3.836, 20.081], [3.798, 7.849, 9.476], [1.112, 4.947, 7.869], [1.286, 8.006, 6.222], [9.57, 1.675, 10.293], [3.276, 2.421, 10.88], [4.82, 10.1, 6.257], [6.773, 6.34, 7.655], [0.8, 6.04, 11.864], [10.397, 7.766, 10.113], [9.26, 3.594, 6.17], [5.319, 1.043, 6.747], [2.625, 3.098, 9.546], [2.775, 1.813, 13.433], [2.171, 2.056, 12.021], [9.29, 6.03, 7.852], [9.034, 8.709, 6.143], [0.013, 8.662, 5.494], [8.076, 6.075, 6.771], [2.578, 8.879, 5.833], [1.52, 6.485, 5.744], [8.101, 0.973, 6.246], [6.579, 8.838, 12.275], [2.535, 8.399, 13.497], [1.143, 7.451, 11.104], [1.463, 8.481, 12.285], [3.565, 8.89, 8.262], [4.25, 2.17, 6.351], [5.124, 0.45, 11.829], [7.536, 1.11, 12.793], [6.852, 5.34, 24.654], [7.214, 2.851, 18.7], [4.14, 5.577, 24.754], [1.8, 8.329, 20.758], [5.9, 5.496, 12.825], [6.798, 9.139, 15.16], [-0.267, 5.979, 19.036], [4.256, 1.674, 24.793], [8.164, 0.225, 24.796], [7.323, 5.53, 18.502], [0.108, 8.827, 19.447], [4.426, 10.138, 20.793], [3.038, 1.034, 21.398], [6.921, 7.267, 23.967], [1.357, 3.533, 23.184], [5.218, 7.29, 25.186], [10.437, 3.457, 24.773], [0.648, 9.998, 21.469], [9.422, 4.161, 17.095], [-0.0, 0.36, 18.499], [0.011, 7.375, 21.527], [8.29, 8.964, 13.769], [8.305, 1.268, 22.409], [4.822, 2.675, 16.959], [9.514, 9.047, 24.589], [2.513, 6.702, 21.838], [3.351, 5.351, 20.514], [8.074, 7.456, 20.348], [9.354, 9.246, 21.03], [7.98, 8.025, 25.36], [8.267, 6.15, 22.822], [9.13, 5.076, 24.347], [5.647, 1.923, 23.36], [2.859, 2.398, 19.984], [2.67, 2.083, 23.711], [4.85, 5.364, 22.939], [1.274, 1.749, 18.93], [2.285, 4.989, 24.19], [2.934, -0.034, 24.953], [8.439, 8.98, 22.878], [6.342, 3.845, 23.205], [3.322, 8.47, 16.698], [3.223, 9.264, 22.403], [2.344, 3.82, 21.465], [10.213, 6.736, 24.833], [4.129, 8.904, 24.423], [2.992, 5.719, 15.596], [4.028, 7.745, 18.335], [4.587, 3.624, 25.268], [5.448, -0.016, 24.913], [7.975, 3.264, 24.252], [7.066, 3.622, 21.447], [6.161, 7.737, 17.654], [9.387, 5.812, 20.992], [2.502, 6.875, 19.359], [9.341, 1.769, 24.13], [2.289, 4.318, 19.03], [0.162, 0.319, 24.74], [5.493, 8.6, 19.862], [7.592, 1.902, 20.583], [6.784, 0.084, 23.287], [0.868, 4.667, 17.723], [1.91, 9.417, 14.56], [2.833, 7.317, 24.649], [1.643, 0.187, 23.22], [6.766, 4.063, 14.903], [1.249, 6.794, 23.442], [5.754, 8.738, 23.02], [0.336, 1.836, 22.707], [-0.036, 5.033, 22.634], [0.791, 8.763, 23.556], [6.245, 0.509, 21.182], [6.394, 10.582, 17.595], [7.758, 5.985, 12.103], [5.143, 6.17, 19.657], [8.623, 8.77, 17.442], [8.543, 6.975, 13.876], [4.507, 3.666, 19.96], [6.616, 7.21, 19.36], [8.432, 4.133, 18.558], [0.987, 9.534, 17.271], [4.333, 1.046, 19.156], [7.041, 9.111, 16.846], [2.324, 9.891, 16.159], [8.953, 9.242, 11.896], [4.951, 1.029, 17.512], [9.455, 1.163, 17.076], [3.064, 9.285, 19.53], [8.76, 4.391, 14.772], [9.292, 2.157, 12.317], [5.614, 2.885, 12.726], [4.015, 8.905, 13.084], [8.762, 4.189, 12.685], [10.168, 1.06, 15.475], [-0.115, 7.699, 17.679], [4.168, 4.315, 14.558], [3.777, 0.474, 16.302], [1.2, 6.31, 16.678], [9.61, 10.114, 14.682], [8.929, 0.396, 19.887], [5.431, 4.344, 18.178], [3.153, 2.421, 15.329], [9.764, 2.458, 14.519], [1.41, 1.097, 15.855], [0.972, 3.312, 12.1]]}, "run_times": ["melt and quench of 2 cells with the learned potential PET-MAD, 64 runs (177 atoms): 4,263 to 6,006 s each on 4 vCPUs (AMD EPYC).", "r²SCAN relaxation, 127 runs (177 atoms): 154 to 1,325 s each on 16 vCPUs (AMD EPYC, Intel Xeon).", "HSE06 single point, 4 runs (177 atoms): 616 to 988 s each on 16 vCPUs (AMD EPYC, Intel Xeon).", "r²SCAN relaxation (177 atoms): 655 s on 16 vCPUs (Intel Xeon)."]}